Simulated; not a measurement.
{"formula": "MnRuRh4", "space_group": "P4/mmm", "property": "magnetic moments under pressure", "method": {"name": "r²SCAN, from cells of slightly less and more volume with the shape and atoms relaxed, at 0 K", "program": "dft", "known_error": "In our tests of r²SCAN on three strongly magnetic metals, the net moment's fall with pressure was within 12% of the measured one in two of them, but three times too small in YFe₂, and in 29 crystals whose d ln m/d ln V was 1 or more, another meta-GGA found no magnetic order in half, and typically differed by a factor of two in the rest."}, "notes": ["The remaining notes are on the crystal's structure and ground state.", "r²SCAN can give a metal moments that are too large, or that the real one lacks, and can choose the wrong order."], "values": {"log_moment_slope_with_log_volume": 1.26, "hydrostatic_bulk_modulus_GPa": 241}, "structure": {"cell": {"a": 2.694, "c": 11.24}, "sites": [["Mn", "1a", 0, 0, 0], ["Ru", "1d", 0.5, 0.5, 0.5], ["Rh", "2g", 0, 0, 0.3346], ["Rh", "2h", 0.5, 0.5, 0.1614]], "relaxed_in": "r²SCAN", "starting_structure": "a calculated one from the Alexandria database"}, "ground_state": {"method": "r²SCAN", "program": "dft", "energy_above_hull_meV_per_atom": 33, "magnetic_order": "antiferromagnetic"}, "notes_on_the_results": {"notes": ["With 2% less and more volume (steps of 0.02 in ln V), and the shape and atoms relaxed, in the same magnetic order, the pressure changes by +5.07 and −4.57 GPa, which is a bulk modulus of 241 GPa. Each 1% of volume changes a by 0.32% and c by 0.36%.", "The integral of the spin density's size, which is 0.71 μB per atom, changes by −2.60% when squeezed and by +2.43% when stretched, so d ln m/d ln V is 1.26."]}, "run_times": {"this_property": ["r²SCAN relaxation in a fixed cell, 5 runs (24 atoms, 324 k-points, spin-polarised): from 75 s (3 steps) to 3.1 min (4 steps) on 16 vCPUs (Intel Xeon), summing to 12 min."]}}